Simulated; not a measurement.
{"formula": "BaPd2GaAl", "space_group": "P4/nmm", "property": "relaxed structure and formation energy", "method": {"name": "r²SCAN", "program": "dft", "known_error": "On alloys and other crystals with few anions or none in our tests, it missed measured formation enthalpies by 0.05 eV per atom and volumes by 1.5% on average. Its competing phases and elements may have used any of our builds. Put on one zero, their energies agreed within 0.13 meV per atom in nine of ten, but about one magnetic run in fifty ended in another state."}, "notes": ["A learned potential took the relaxation's first steps, and DFT finished it. No distortion of lower symmetry was looked for, except any that an order of spins or orbitals brings, so the crystal may be unstable against one.", "The hull is built from a list of measured and predicted phases of these elements, in the same method. Most of those were relaxed by a learned potential and then loosely by DFT, which in a few left the potential's cell as it was.", "In our tests the cohesive energies of 22 transition metals missed by 0.4 eV per atom on average, and a compound carries its elements' errors in proportion.", "The states at the Fermi level are averaged over about 0.1 eV.", "A label such as Pd1 counts that element's sites, in the structure's order.", "Our list of phases has no other structure of this formula, so none was compared."], "values": {"formation_energy_eV_per_atom": -0.705, "energy_above_hull_meV_per_atom": 89, "cohesive_energy_eV_per_atom": 4.04, "band_gap_eV": 0.0, "states_at_fermi_level_per_eV_per_atom": 0.5, "unenhanced_sommerfeld_coefficient_mJ_per_K2_per_mol_of_atoms": 1.19, "density_g_per_cm3": 6.91, "volume_Å3_per_atom": 21.47, "magnetic_order": "none", "dimensions_of_bonding": 3, "is_polar": false, "nearest_neighbours_Å": {"Pd–Ga": 2.54, "Pd–Al": 2.58, "Ba–Ga": 3.44}, "neighbours": {"Ba": "4 Ga at 3.44 Å, 8 Pd (4 at 3.46 and 4 at 3.48 Å) and 4 Al at 3.58 Å", "Pd1": "4 Ga at 2.54 Å, 4 Pd at 3.12 Å and 4 Ba at 3.48 Å", "Pd2": "4 Al at 2.58 Å, 1 Ga at 2.93 Å and 4 Ba at 3.46 Å", "Ga": "5 Pd (4 at 2.54 and 1 at 2.93 Å) and 4 Ba at 3.44 Å", "Al": "4 Pd at 2.58 Å, 4 Al at 3.12 Å and 4 Ba at 3.58 Å"}, "shortest_distances_of_other_pairs_Å": {"Ga–Ga": 4.0}, "lowest_mixture_of_other_formulas": [{"formula": "BaPdGa", "space_group": "P2_13", "share_of_atoms": 0.6, "formation_energy_eV_per_atom": -0.705, "structure_is_from": "Alexandria"}, {"formula": "PdAl", "space_group": "P2_13", "share_of_atoms": 0.4, "formation_energy_eV_per_atom": -0.926, "structure_is_from": "the Materials Project"}], "energy_above_that_mixture_meV_per_atom": 89}, "structure": {"origin_choice": 2, "cell": {"a": 4.413, "c": 11.026}, "sites": [["Ba", "2c", 0.25, 0.25, 0.2446], ["Pd", "2a", 0.75, 0.25, 0], ["Pd", "2c", 0.25, 0.25, 0.6205], ["Ga", "2c", 0.25, 0.25, 0.8866], ["Al", "2b", 0.75, 0.25, 0.5]], "relaxed_in": "r²SCAN", "before_relaxation": {"source": "a calculated one from the Open Quantum Materials Database", "space_group": "P4/nmm", "origin_choice": 2, "cell": {"a": 4.514, "c": 10.774}, "sites": [["Ba", "2c", 0.25, 0.25, 0.2436], ["Pd", "2a", 0.75, 0.25, 0], ["Pd", "2c", 0.25, 0.25, 0.6209], ["Ga", "2c", 0.25, 0.25, 0.885], ["Al", "2b", 0.75, 0.25, 0.5]]}}, "notes_on_the_results": {"notes": ["The formation energy is relative to bcc Ba, fcc Pd (ferromagnetic in r²SCAN, unlike the real metal; the moments lower that metal by about 10 meV per Pd atom), α-Ga and fcc Al.", "No lower state came from starting with parallel or opposed spins."]}, "run_times": {"relaxation_and_ground_state": ["The learned potential PET-MAD, first guess at the structure, which DFT may not use (10 atoms): 11 s on 4 vCPUs (AMD EPYC).", "r²SCAN single point, 9 runs: from 12 s (10 atoms, 144 k-points, spin-polarised, light settings) to 57 s (10 atoms, 384 k-points) on 4 vCPUs, summing to 5.1 min.", "r²SCAN single point, 2 runs (20 atoms, 72 k-points, spin-polarised, light settings): 20 to 29 s each on 16 vCPUs (Intel Xeon).", "r²SCAN relaxation (10 atoms, 196 k-points, 6 steps): 13 s on 16 vCPUs (Intel Xeon).", "r²SCAN single point with band energies (10 atoms, 200 k-points, bands at 121 k-points): 13 s on 16 vCPUs (Intel Xeon).", "Together these used 41 vCPU-minutes."]}}